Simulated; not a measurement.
{"formula": "Pd20Te7", "space_group": "R-3", "property": "vacancy", "of": {"defect": "Te vacancy", "site": ["Te", "3a", 0, 0, 0], "charge": 0}, "method": {"name": "r²SCAN supercell, relaxed in a fixed cell", "program": "dft", "known_error": "In 25 pure metals the vacancy's energy was 0.3 eV from the measured one on average and up to 1.1 eV off; no alloy or metallic compound was checked, and of magnetic compounds only two oxides, whose O vacancies were 0.3 and 0.9 eV too high."}, "notes": ["It is in a supercell of 54 atoms that repeats every 10.2 Å.", "In the compound the chemical potential of Te is at most its element's, and wherever it is lower, the vacancy costs less by as much.", "An element's sites are numbered in the order in which the structure lists them.", "The values leave out spin–orbit coupling."], "structure": {"cell": {"a": 11.962, "c": 11.25}, "sites": [["Pd", "6c", 0, 0, 0.3787], ["Pd", "18f", -0.0037, 0.2263, 0.4543], ["Pd", "18f", 0.0342, 0.1719, 0.1803], ["Pd", "18f", 0.0543, 0.263, 0.9333], ["Te", "3a", 0, 0, 0], ["Te", "18f", 0.0335, 0.2315, 0.6858]], "relaxed_in": "r²SCAN", "starting_structure": "a calculated one from the Materials Project"}, "values": {"formation_energy_with_its_atom_put_in_its_element_eV": 2.1, "the_same_with_no_atom_moved_eV": 2.43, "element_as": "trigonal Te (space group P3_121)", "change_of_net_moment_muB": 0.0}, "ground_state": {"method": "r²SCAN", "program": "dft", "energy_above_hull_meV_per_atom": 0, "magnetic_order": "none"}, "notes_on_the_results": {"notes": ["Of the sites that DFT relaxed, the cheapest is Te1.", "Relaxing moves the nearest atoms: 12 Pd by between 0.18 Å inwards and 0.04 Å outwards.", "A learned potential (PET-OMat) gave DFT its first guesses, and found no other low minimum by pushing the atoms around this vacancy. Also relaxed: Te2 from a pushed guess, 0.13 eV higher (its largest move is Pd's 2.41 Å and its shortest new contact is Pd–Pd at 2.71 Å); Te2 from another pushed guess, 0.17 eV higher (its largest move is Pd's 2.33 Å and its shortest new contact is Pd–Pd at 2.75 Å); Te2 from its first guess, 0.31 eV higher (its largest move is Pd's 0.32 Å and its shortest new contact is Pd–Pd at 3.02 Å). Part of that comparison is only on the relaxation's coarser k-points."]}, "run_times": {"this_property": ["The learned potential PET-OMat, relaxations of a supercell with a vacancy (53 atoms, 2 defect positions): 89 s on 16 vCPUs (AMD EPYC).", "r²SCAN relaxation in a fixed cell, 6 runs (3×3×3 k-mesh): from 27 s (54 atoms, 4 steps) to 3.2 min (53 atoms, 7 steps) on 16 vCPUs (AMD EPYC), summing to 12 min.", "r²SCAN single point, 16 runs: from 18 s (53 atoms, 3×3×3 k-mesh) to 5.0 min (53 atoms, 162 k-points) on 16 vCPUs (AMD EPYC), summing to 32 min.", "r²SCAN single point (27 atoms, 54 k-points): 30 s on 4 vCPUs (AMD EPYC).", "Together these used 12 vCPU-hours.", "Its runs, timed or not, include those on the perfect crystal, but not any shared ones behind its element's energy."]}}